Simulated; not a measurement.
{"formula": "C3H4N4Na2O7", "space_group": "C2/c", "property": "band gap under pressure", "method": {"name": "r²SCAN+rVV10, from cells of slightly less and more volume with the shape and atoms relaxed, at 0 K", "program": "dft", "known_error": "In our tests of r²SCAN on nine mostly stiff crystals without moments, the gap's dE/d ln V was on average 1.0 eV from the measured one and its dE/dP 7 meV per GPa, though a soft crystal's error per GPa can be many times that."}, "notes": ["The remaining notes are on the crystal's structure and ground state.", "The gap in r²SCAN+rVV10 is typically 20 to 30% too narrow, by our tests."], "caution": "The crystal's structure or ground state is in some doubt; see the notes after the results.", "values": {"gap_slope_with_pressure_meV_per_GPa": -40.5, "gap_slope_with_log_volume_eV": 1.13, "least_direct_gap_slope_with_log_volume_eV": 1.09, "hydrostatic_bulk_modulus_GPa": 27.9}, "structure": {"cell": {"a": 17.16, "b": 6.474, "c": 16.945, "beta": 119.62}, "sites": [["Na", "4e", 0, 0.0588, 0.25], ["Na", "4e", 0, 0.578, 0.25], ["Na", "8f", 0.2035, 0.3385, 0.364], ["C", "8f", 0.0021, 0.2449, 0.057], ["C", "8f", 0.0734, 0.3039, 0.1452], ["C", "8f", 0.1405, 0.3561, 0.121], ["O", "8f", 0.0582, 0.1795, 0.689], ["O", "8f", 0.0763, 0.3128, 0.2205], ["O", "8f", 0.1046, 0.168, 0.4061], ["O", "8f", 0.1398, 0.162, 0.5488], ["O", "8f", 0.1427, 0.3651, 0.8889], ["O", "8f", 0.226, 0.023, 0.8565], ["O", "8f", 0.2444, 0.0648, 0.7391], ["N", "8f", 0.0271, 0.264, 0.9926], ["N", "8f", 0.0842, 0.1887, 0.4673], ["N", "8f", 0.1095, 0.3307, 0.0305], ["N", "8f", 0.2257, 0.4251, 0.1769], ["H", "8f", 0.0296, 0.2078, 0.6229], ["H", "8f", 0.1183, 0.1349, 0.7054], ["H", "8f", 0.1409, 0.3547, 0.9462], ["H", "8f", 0.171, 0.2381, 0.8852]], "relaxed_in": "r²SCAN+rVV10", "starting_structure": "a measured one from the Crystallography Open Database"}, "ground_state": {"method": "r²SCAN+rVV10", "program": "dft", "energy_above_hull_meV_per_atom": 461, "band_gap_eV": 2.1, "magnetic_order": "none"}, "notes_on_the_results": {"notes": ["With 2% less and more volume (steps of 0.02 in ln V), and the shape and atoms relaxed, the pressure changes by +0.59 and −0.52 GPa, which is a bulk modulus of 27.9 GPa. Each 1% of volume changes a by 0.15%, b by 0.66% and c by 0.11%, and the angles too.", "The r²SCAN+rVV10 gap changes by −23 meV when squeezed and by +22 meV when stretched, so dE/d ln V is 1.13 eV and dE/dP is −40.5 meV per GPa.", "The least direct gap changes by −23 meV when squeezed and by +21 meV when stretched, so its dE/d ln V is 1.09 eV and its dE/dP is −39.1 meV per GPa.", "The remaining notes are on the crystal's structure and ground state.", "Its volume ends 5% smaller than in the measured structure from which it began."]}, "run_times": {"this_property": ["r²SCAN+rVV10 relaxation in a fixed cell, 9 runs (80 atoms, 72 k-points): from 28 s (3 steps) to 3.9 min (8 steps) on 16 vCPUs, summing to 17 min.", "r²SCAN+rVV10 single point with band energies, 3 runs (80 atoms): from 29 s (15 k-points, bands at 41 k-points) to 46 s (24 k-points, bands at 29 k-points) on 16 vCPUs (Intel Xeon), summing to 2.0 min.", "Together these used 5.1 vCPU-hours."]}}